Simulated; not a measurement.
{"formula": "IrAs2", "space_group": "P2_1/c", "property": "band gap", "method": {"name": "HSE06, without phonons or spin–orbit coupling, but for the values that name the coupling", "program": "dft", "known_error": "In our tests on nine compounds of Pd, Pt or Ir without moments, none an oxide, fluoride or chloride, HSE06 missed the measured gap by 0.3 eV on average, either way."}, "notes": ["In our tests on eight semiconductors of Ru or Ir, HSE06's gaps were 0.3 eV wider than measured on average, and r²SCAN's were the nearer in six.", "HSE06's band edges were sought on its k-mesh, at points where the ground state's bands lie at or near their edges, and where its own levels pointed to a narrower gap. So a place that symmetry doesn't fix is usually taken from those bands, and is only rough.", "The change that spin–orbit coupling makes to the gap is from HSE06 made self-consistent with it.", "Coordinates of k are in the reciprocal axes of the conventional cell."], "structure": {"cell": {"a": 6.09, "b": 6.097, "c": 6.189, "beta": 112.89}, "sites": [["Ir", "4e", 0.2275, 0.0004, 0.2085], ["As", "4e", 0.1616, 0.1291, 0.8161], ["As", "4e", 0.3456, 0.6256, 0.1265]], "relaxed_in": "r²SCAN", "starting_structure": "a measured one from the Crystallography Open Database"}, "values": {"band_gap_eV": 1.31, "gap_type": "indirect", "valence_top_at": "near k = (0.43, 0.49, −0.54)", "conduction_bottom_at": "Γ", "least_direct_gap_eV": 1.58, "least_direct_gap_at": "zone-boundary point k = (0.5, 0.5, −0.5)", "band_gap_with_spin_orbit_eV": 1.3, "least_direct_gap_with_spin_orbit_eV": 1.56}, "measured": ["Measured: optical gap 1.0 eV (298 K, approximate)."], "ground_state": {"method": "r²SCAN", "program": "dft", "energy_above_hull_meV_per_atom": 0, "band_gap_eV": 0.91, "band_gap_with_spin_orbit_eV": 0.87, "magnetic_order": "none"}, "run_times": {"this_property": ["HSE06 single point with band energies, 2 runs (12 atoms): 19 s (3×3×3 k-mesh, bands at 3 k-points) and 48 s (72 k-points, bands at 5 k-points) on 16 vCPUs (AMD EPYC).", "HSE06+SOC single point with band energies (12 atoms, 3×3×3 k-mesh, bands at 3 k-points): 2.1 min on 32 vCPUs (AMD EPYC).", "Together these used 85 vCPU-minutes."]}}